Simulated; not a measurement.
{"formula": "CaTa2O6", "space_group": "Pnma", "property": "relaxed structure and ground state", "method": {"name": "r²SCAN+D3", "program": "dft", "in_general": "The crystal is relaxed with density functional theory in a plane-wave PAW code, using r²SCAN+D3, with spin. That is r²SCAN, a meta-GGA functional, with the D3(BJ) correction for dispersion forces. DFT starts from a learned potential's guess (PET-MAD or PET-OMat) where that lies near the starting structure, and from the starting structure too where the guess goes far. A few collinear magnetic orders are tried wherever a moment survives, and the relaxation keeps the starting symmetry unless such an order lowers it. All this is at 0 K, for perfectly ordered crystals, without zero-point energy, spin–orbit coupling or a Hubbard U. D3 adds an attraction between pairs of atoms, whose strength goes by their elements and their numbers of neighbours. It is used with Becke–Johnson damping and without its three-body term. D4 has one, but its pair terms differ too, since they depend on charges and have other fitted numbers. In the binding between layers, chains or molecules, that difference outweighed the triples in about half of 38 crystals that we compared. For some elements the pairs' strength can change abruptly with the number of neighbours, which put steps of up to 75 meV per atom in the energies of their measured crystals as we scaled the cells. Such steps turned up with Cr, Mn, Fe, Co, Ni, Ge, Mo, Tc, Ru, Pd, In, Sn, W, Re, Tl and Pb, though seldom with some of them."}, "structure": {"cell": {"a": 11.063, "b": 7.485, "c": 5.34}, "sites": [["Ca", "4c", 0.042, 0.25, 0.0414], ["Ta", "8d", 0.1412, 0.5057, 0.5387], ["O", "4c", 0.1454, 0.25, 0.4473], ["O", "4c", 0.3781, 0.25, 0.1657], ["O", "8d", 0.0243, 0.5413, 0.2706], ["O", "8d", 0.2117, 0.0619, 0.8723]], "relaxed_in": "r²SCAN+D3", "starting_structure": "a measured one from the Crystallography Open Database", "before_relaxation": {"space_group": "Pnma", "cell": {"a": 11.068, "b": 7.505, "c": 5.378}, "sites": [["Ca", "4c", 0.042, 0.25, 0.04], ["Ta", "8d", 0.1412, 0.5056, 0.5376], ["O", "4c", 0.146, 0.25, 0.467], ["O", "4c", 0.378, 0.25, 0.162], ["O", "8d", 0.024, 0.535, 0.275], ["O", "8d", 0.213, 0.049, 0.883]]}}, "values": {"volume_Å3_per_atom": 12.28, "density_g_per_cm3": 7.48, "formation_energy_eV_per_atom": -3.313, "band_gap_eV": 4.13, "least_direct_gap_eV": 4.13, "magnetic_order": "none"}, "measured": ["Measured at an unlisted temperature: a = 11.068 Å, b = 7.505 Å and c = 5.378 Å (Acta Chemica Scandinavica, 1963; COD 9012587). The relaxed volume is 1.0% smaller. In the measured cell, the relaxed fractional coordinates put every atom within 0.12 Å of its measured place."], "notes_on_the_results": {"notes": ["Relaxed CaTa₂O₆: space group Pnma, 36 atoms in the primitive cell, 12.28 Å³ per atom, 7.48 g/cm³", "Neighbours: Ca has 8 O (3 at 2.40, 1 at 2.45 and 4 at 2.51 Å). Ta has 6 O at 1.90 to 2.13 Å [TaO₆ octahedron, uneven bonds, angles 79 to 101°]. O1 has 2 Ta at 1.98 Å (151° apart) and 1 Ca at 2.45 Å. O2 has 2 Ta at 1.96 Å (137° apart) and 1 Ca at 2.40 Å. O3 has 2 Ta at 1.95 and 2.13 Å (101° apart) and 2 Ca at 2.40 and 2.51 Å. O4 has 2 Ta at 1.90 and 2.01 Å (134° apart) and 1 Ca at 2.51 Å. The shortest Ta–Ta distance is 3.15 Å, Ca–Ta 3.45 Å and Ca–Ca 3.88 Å.", "Formation energy: −3.313 eV per atom, from fcc Ca (space group Fm-3m), bcc Ta (space group Im-3m) and O₂ molecules.", "Magnetism: no moments survive from a start with parallel spins.", "Band gap (r²SCAN+D3): 4.13 eV, direct, at Γ. The valence bands are as high at a point near k = (0, 0.25, 0), to within 0.01 eV. Here k is in the reciprocal axes of the conventional cell."]}, "run_times": {"this_calculation": ["The learned potential PET-MAD, first guess at the structure, which DFT may not use (36 atoms): 13 s on 4 vCPUs (AMD EPYC).", "r²SCAN+D3 single point (36 atoms, 24 k-points, spin-polarised): 48 s on 4 vCPUs (AMD EPYC).", "r²SCAN+D3 single point (36 atoms, 96 k-points): 21 s on 16 vCPUs (Intel Xeon).", "r²SCAN+D3 relaxation (36 atoms, 24 k-points, 7 steps): 29 s on 16 vCPUs (AMD EPYC).", "r²SCAN+D3 single point with band energies, 2 runs (36 atoms, 24 k-points): 20 s (bands at 57 k-points) and 20 s (bands at 11 k-points) on 16 vCPUs (Intel Xeon).", "s-dftd3, D3 dispersion energies at several volumes (36 atoms): 1 s on 4 vCPUs (AMD EPYC).", "Together these used 28 vCPU-minutes."]}}